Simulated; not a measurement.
{"formula": "Eu2GeS4", "space_group": "P2_1/m", "property": "magnetic ground state among collinear orders", "method": {"name": "r²SCAN", "program": "dft", "known_error": "On compounds whose moments are Eu's in our tests, it told rightly whether a magnet has a net moment or is an antiferromagnet in 40 of 65, gave a net moment to 25 of the 51 antiferromagnets, and gave moments to all 6 that have no magnetic order. Its competing phases and elements may have used any of our builds. Put on one zero, their energies agreed within 0.13 meV per atom in nine of ten, but about one magnetic run in fifty ended in another state."}, "notes": ["The moments are spins alone, and a site's is that within a sphere whose radius is about 0.4 of its atom's shortest bond.", "A label such as Eu1 counts that element's sites, in the structure's order.", "A real form can lie above another if it is made at high pressure or temperature. DFT can also misrank two forms, as r²SCAN puts rutile above anatase, and hcp Co above bcc.", "r²SCAN can make the volume of a compound of divalent Eu 5% too small.", "r²SCAN puts europium's filled 4f states too high, so the real gap may be much wider than r²SCAN's."], "caution": "Some of these results are doubtful; see the notes after them.", "structure": {"cell": {"a": 6.674, "b": 6.657, "c": 8.076, "beta": 107.93}, "sites": [["Eu", "2e", 0.2217, 0.25, 0.0547], ["Eu", "2e", 0.2606, 0.25, 0.5651], ["Ge", "2e", 0.7684, 0.25, 0.1973], ["S", "2e", 0.5773, 0.25, 0.3778], ["S", "2e", 0.5898, 0.25, 0.9173], ["S", "4f", 0.0072, 0.0041, 0.7427]], "relaxed_in": "r²SCAN", "starting_structure": "a calculated one from the Materials Project"}, "values": {"magnetic_order": "ferromagnetic", "kind_of_order_is_decided_in_this_method": true, "net_moment_μB_per_formula_unit": 14.0, "magnetisation_T": 0.96, "site_moments_μB": {"Eu1": 6.84, "Eu2": 6.87}, "list_of_orders": [{"order": "parallel spins", "energy_meV_per_magnetic_atom": 0}, {"order": "spins opposed in half of the Eu1–Eu1 pairs at 4.36 Å, half of the Eu2–Eu2 pairs at 4.95 Å, half of the Eu1–Eu2 pairs at 6.05 Å, half at 6.08 Å, none at 6.42 Å and all of the Eu1–Eu1 pairs at 6.66 Å", "energy_meV_per_magnetic_atom": 1.5}, {"order": "spins opposed in all of the Eu1–Eu1 pairs at 4.36 Å, all of the Eu2–Eu2 pairs at 4.95 Å, all of the Eu1–Eu2 pairs at 6.05 Å, all at 6.08 Å, none at 6.42 Å and none of the Eu1–Eu1 pairs at 6.66 Å", "energy_meV_per_magnetic_atom": 2.7}]}, "ground_state": {"method": "r²SCAN", "program": "dft", "energy_above_hull_meV_per_atom": 7}, "notes_on_the_results": {"notes": ["By their coarse meshes of k-points, the list's energies can be several meV off.", "The crystal lies 7 meV per atom above another structure of this formula, one from the Materials Project in space group P2_1.", "The pairs that S bridges at over 140° are Eu–S–Eu at 6.05 to 6.66 Å (140 to 176°).", "This is the lowest state found from 26 collinear starts. The list's distances and energies, per Eu, are from rougher runs with fewer k-points, on the structure relaxed from parallel spins. With the full k-points, and relaxed only where that promised a gain, the best other state lies 1.5 meV per Eu higher. The list leaves out further states, from +2.8 up."]}}